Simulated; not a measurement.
{"what": "The passage of one Re atom through monolayer 1H-MoSe₂ with one Se vacancy in the upper face.", "series": ["Metals through monolayer 1H-MoSe₂ with one Se vacancy in the upper face (the metal changes)", "Re through openings in monolayer 1H-MoSe₂ (the opening changes)", "Re through sheets with one chalcogen vacancy in the upper face (the sheet changes)"], "method": "Plane-wave PAW DFT in our DFT code, with a smooth cutoff about 450 eV, Gaussian smearing of 0.01 eV, a dipole correction and a search for lower electronic states at each minimum and top. Structures, and every value that names no other method, are from r²SCAN+rVV10 on Γ alone, at its own lattice constant. The values of HSE06+rVV10, rev-vdW-DF2, RPBE are single points at those structures, and not their own minima or saddles. HSE06's rVV10 has our DFT code's own fitted damping. RPBE has no dispersion. Each value under energies includes the change that r²SCAN+rVV10 gave on a Γ-centred 3×3 k-mesh. The periodic cell is neutral, with one guest, and the sheet free-standing, with no substrate, metal film or field. Energies are static, with no zero-point or thermal terms, and with collinear spin and no spin–orbit coupling.", "search": "The learned potential PET-MAD-S 1.6 proposed the structures: it dropped the atom on up to ten spots of each face (or of one, where they're alike) and put it at 16 random places in the sheet, all within 2.5 Å of the defect's middle, and relaxed 14 ways through, of which 3 had their minima relaxed in DFT. The minima and tops given here were then relaxed in r²SCAN+rVV10, with every atom free and the cell fixed, the tops by a climbing elastic band. The atom was also dropped into the widest channel, and straight over the potential's best landing, in r²SCAN+rVV10 itself. The path is the lowest over all those hops, which may be joined through copies by symmetry. Hops that looked far lower than the highest weren't climbed. No path was tried on which the atom stays behind in place of one of the sheet's, so a lower route may exist.", "lab_check": "The barriers are unchecked, as we found no measured one for a metal's passage through a known opening. Against related measurements, mostly on supported sheets or bulk crystals, r²SCAN+rVV10 missed two of our marks. Taking a top under the free atom's energy plus 0.3 eV as passable, it gave 4 of 5 reported outcomes (3 of them inferred with DFT's help), but not the only one that was blocked, Au at bilayer silica. For K on graphene it gave a binding 46% (0.46 eV) stronger, and a height just over 7% lower, than those on graphite, against marks of 25% and 7%. It met our marks on 6 bond lengths in graphene's holes (1.2% off on average; 4 are EXAFS fits of N-doped carbon powders) and on adatoms' sites and magnetism (5 of 6 right, but not Co's site).", "known_errors": "The search can miss a lower path or minimum. A second one, with other random starts and twice the effort, moved 5 of 58 random cases' barriers by over 0.1 eV: one down by 0.4 eV (53%), and four up by 8 to 14%. Another learned potential led DFT to a barrier over 0.1 eV lower in 2 of 27 (by 4 to 5%), and to such a deeper minimum in 1 of 28 (by 7% of its binding). Cells about twice as large moved 10 barriers by 0.05 eV on average (1.5% of their mean, but 45% of the smallest), and their binding energies by up to 7%, though the cases that depend most on the k-mesh weren't among them. In 4 cases VASP, on the same structures, differed by up to 0.02 eV in the barrier (at most 8%) and up to 0.13 eV in the binding energy (29% of that one).", "definitions": "A minimum counts if the guest has pulled none of the sheet's atoms from its place and lies within 3.3 Å of the defect's axis, or else only where no other was found. A landing is the lowest such one that an atom dropped from that side relaxed into, which can lie within the sheet, or at which the proposed paths stopped at over 2.2 Å from the middle on that side, if the way from there has the same top. A barrier is the path's top over that landing, so it leaves out the energy to get away again afterwards. The binding energy is the free atom's and the empty sheet's, less that of the deepest minimum that counts, which needn't lie on the path. A height is over the sheet's middle plane, as that lies about the atom. The solid metal is hcp Re.", "doubts": ["Some of these results are doubtful; see the notes after them."], "empty_sheet": {"cell": "Mo27Se53", "unstrained_lattice_constant_A": 3.304, "faces_are_alike": false, "widest_straight_channel_radius_to_the_nuclei_A": 1.83, "cell_moment_muB": {"r²SCAN+rVV10": 0.0, "HSE06+rVV10": 0.0, "rev-vdW-DF2": 0.0, "RPBE": 0.0}, "highest_filled_and_lowest_empty_level_from_the_upper_vacuum_eV": {"r²SCAN+rVV10": [-5.6, -4.42], "HSE06+rVV10": [-5.84, -4.23]}, "about": "This is the lowest form that was found from starts near the plain cut. One whose atoms have hopped to other sites could be lower.", "largest_move_as_the_opening_relaxed_A": 0.16}, "free_atom_moment_muB": {"r²SCAN+rVV10": 5.0, "HSE06+rVV10": 5.0, "rev-vdW-DF2": 5.0, "RPBE": 5.0}, "outcome": "On the way from below the atom meets a trap, out of which it has to climb about 2.9 eV in r²SCAN+rVV10, more than the barrier from that side. A negative barrier means that those single points put the top's structure under the landing's, so that they show no barrier at that structure. In r²SCAN+rVV10 the cell's moment is 3 μB at the upper landing and 5 at the top, so the barrier assumes that the spin changes freely on the way.", "energies": {"barrier_from_above_eV": {"r²SCAN+rVV10": 3.72, "HSE06+rVV10": 3.84, "rev-vdW-DF2": 3.59, "RPBE": 3.32}, "barrier_from_below_eV": {"r²SCAN+rVV10": 0.2, "HSE06+rVV10": 0.35, "rev-vdW-DF2": -0.36, "RPBE": -0.13}, "binding_energy_eV": {"r²SCAN+rVV10": 4.93, "HSE06+rVV10": 4.9, "rev-vdW-DF2": 4.83, "RPBE": 3.81}, "top_over_the_free_atom_eV": {"r²SCAN+rVV10": -1.21, "HSE06+rVV10": -1.06, "rev-vdW-DF2": -1.24, "RPBE": -0.49}, "deepest_minimum_over_the_solid_metal_eV": {"r²SCAN+rVV10": 3.03}, "top_over_the_solid_metal_eV": {"r²SCAN+rVV10": 6.75}}, "agreement": {"barrier_from_above": "The 4 functionals span 0.52 eV (14% of r²SCAN+rVV10's value), and agree on the sign.", "binding_energy": "The 4 functionals span 1.12 eV (23% of r²SCAN+rVV10's value), and agree on the sign.", "top_over_the_free_atom": "The 4 functionals span 0.75 eV (62% of r²SCAN+rVV10's value), and agree on the sign."}, "rates": {"about": "log₁₀ of the passages a second of an atom at the upper landing, by Arrhenius's law with an assumed, and not calculated, attempt frequency of 10¹³ per second. It leaves out getting away on the far side, and the atom's leaving by easier ways.", "at_100_C": {"r²SCAN+rVV10": -37.2, "HSE06+rVV10": -38.9, "rev-vdW-DF2": -35.5, "RPBE": -31.8, "spread_in_decades": 7.0}, "at_400_C": {"r²SCAN+rVV10": -14.9, "HSE06+rVV10": -15.7, "rev-vdW-DF2": -13.9, "RPBE": -11.9, "spread_in_decades": 3.9}}, "landing_from_above": {"height_A": 1.75, "nearest_neighbours_A": {"Mo": [2.59, 2.59, 2.59]}, "guest_hirshfeld_moment_muB": 2.55, "guest_bader_charge_e": 0.08, "largest_move_of_a_sheet_atom_A": 0.1, "cell_moment_muB": {"r²SCAN+rVV10": 3.0, "HSE06+rVV10": 3.0, "rev-vdW-DF2": 3.0, "RPBE": 3.0}, "highest_filled_and_lowest_empty_level_from_the_upper_vacuum_eV": {"r²SCAN+rVV10": [-5.27, -3.95], "HSE06+rVV10": [-5.62, -3.82]}}, "landing_from_below": {"height_A": -3.33, "nearest_neighbours_A": {"Se": [2.61, 2.63, 2.63]}, "guest_hirshfeld_moment_muB": 4.79, "guest_bader_charge_e": 0.48, "largest_move_of_a_sheet_atom_A": 0.16, "cell_moment_muB": {"r²SCAN+rVV10": 7.0, "HSE06+rVV10": 7.0, "rev-vdW-DF2": 5.0, "RPBE": 5.0}, "highest_filled_and_lowest_empty_level_from_the_upper_vacuum_eV": {"r²SCAN+rVV10": [-4.97, -4.29], "HSE06+rVV10": [-5.34, -4.13]}}, "top_of_the_path": {"height_A": -2.91, "nearest_neighbours_A": {"Se": [2.43, 2.44, 2.5], "Mo": [2.82]}, "guest_hirshfeld_moment_muB": 4.0, "guest_bader_charge_e": 0.47, "largest_move_of_a_sheet_atom_A": 0.31, "cell_moment_muB": {"r²SCAN+rVV10": 3.0, "HSE06+rVV10": 3.0, "rev-vdW-DF2": 3.0, "RPBE": 3.0}, "highest_filled_and_lowest_empty_level_from_the_upper_vacuum_eV": {"r²SCAN+rVV10": [-4.99, -4.61], "HSE06+rVV10": [-5.21, -4.41]}, "energy_of_bending_the_sheet_alone_eV": 0.58}, "path": {"about": "From above to below, in r²SCAN+rVV10, without the finer mesh. Energies count from the landing from above, and the images' include the smearing's entropy.", "steps": [{"minimum_eV": 0.0, "height_A": 1.75, "nearest_neighbours_A": {"Mo": [2.59, 2.59, 2.59]}}, {"hop": "climbed", "top_eV": 2.97, "images_height_A": [1.75, 0.8, -0.35, -0.75, -1.34, -0.87, -0.62, -0.25, -0.24], "images_eV": [0.0, 1.77, 2.7, 2.97, 2.26, 1.62, 0.84, 0.17, 0.09], "images_cell_moment_muB": [3.0, 1.0, 1.0, 1.0, 1.0, 1.0, 1.0, 1.0, 1.0]}, {"minimum_eV": 0.09, "height_A": -0.24, "nearest_neighbours_A": {"Mo": [2.42, 3.04, 3.08, 3.17], "Se": [2.45, 2.46, 2.51, 2.56, 2.6]}}, {"hop": "climbed", "top_eV": 1.43, "images_height_A": [-0.24, -0.37, -0.51, -0.82, -1.23], "images_eV": [0.09, 0.37, 1.1, 1.43, 1.28], "images_cell_moment_muB": [1.0, 1.0, 1.0, 1.0, 1.0]}, {"minimum_eV": 1.28, "height_A": -1.23, "nearest_neighbours_A": {"Mo": [2.24, 2.88, 2.88], "Se": [2.38, 2.38, 2.65, 2.78]}}, {"hop": "climbed", "top_eV": 3.72, "images_height_A": [-1.23, -1.48, -1.83, -2.91, -3.33], "images_eV": [1.28, 1.29, 2.04, 3.72, 3.51], "images_cell_moment_muB": [1.0, 1.0, 1.0, 5.0, 7.0]}, {"minimum_eV": 3.51, "height_A": -3.33, "nearest_neighbours_A": {"Se": [2.61, 2.63, 2.63]}}], "crosses_this_far_from_the_axis_A": 2.2}, "structures": {"about": "Cartesian positions in Å, from r²SCAN+rVV10, of the guest and of 24 of the sheet's atoms about its way.", "cell": [[14.866, 8.583, 0.0], [-14.866, 8.583, 0.0], [0.0, 0.0, 17.0]], "empty": ["Mo 3.26 -1.88 -0.04", "Mo 1.57 0.90 -0.10", "Se 3.19 0.00 1.62", "Se 3.29 0.02 -1.70", "Mo -1.57 0.90 -0.10", "Se 0.00 0.00 -1.81", "Se -1.60 2.76 1.62", "Se -1.66 2.84 -1.70", "Mo 0.00 3.77 -0.04", "Se 1.60 2.76 1.62", "Se 1.66 2.84 -1.70", "Mo -1.64 -4.75 0.00", "Se 0.00 -5.70 1.67", "Se 0.00 -5.73 -1.64", "Mo -3.26 -1.88 -0.04", "Se -1.59 -2.76 1.62", "Se -1.63 -2.86 -1.70", "Mo 1.64 -4.75 0.00", "Mo 0.00 -1.81 -0.10", "Se 1.59 -2.76 1.62", "Se 1.63 -2.86 -1.70", "Se -4.91 -2.83 1.65", "Se -3.19 0.00 1.62", "Se -3.29 0.02 -1.70"], "landing_from_above": ["Re 0.00 0.00 1.66", "Mo 3.30 -1.91 -0.03", "Mo 1.65 0.95 -0.09", "Se 3.23 -0.01 1.63", "Se 3.33 -0.01 -1.71", "Mo -1.65 0.95 -0.09", "Se 0.00 0.00 -1.76", "Se -1.61 2.80 1.63", "Se -1.66 2.89 -1.71", "Mo 0.00 3.81 -0.03", "Se 1.61 2.80 1.63", "Se 1.65 2.89 -1.71", "Mo -1.65 -4.75 0.00", "Se 0.00 -5.70 1.66", "Se 0.00 -5.72 -1.65", "Mo -3.30 -1.91 -0.03", "Se -1.62 -2.79 1.63", "Se -1.68 -2.88 -1.71", "Mo 1.65 -4.75 0.00", "Mo 0.00 -1.91 -0.09", "Se 1.62 -2.80 1.63", "Se 1.68 -2.88 -1.71", "Se -4.94 -2.85 1.66", "Se -3.23 -0.01 1.63", "Se -3.33 -0.01 -1.71"], "landing_from_below": ["Re 0.00 -1.94 -3.48", "Mo 3.31 -1.88 -0.05", "Mo 1.63 0.98 -0.15", "Se 3.20 0.02 1.60", "Se 3.35 0.02 -1.72", "Mo -1.59 0.90 -0.10", "Se 0.02 0.08 -1.83", "Se -1.59 2.74 1.62", "Se -1.68 2.86 -1.69", "Mo 0.00 3.78 -0.03", "Se 1.61 2.77 1.62", "Se 1.68 2.91 -1.73", "Mo -1.65 -4.77 -0.03", "Se 0.00 -5.69 1.65", "Se 0.00 -5.76 -1.67", "Mo -3.30 -1.88 -0.06", "Se -1.60 -2.76 1.56", "Se -1.75 -2.93 -1.78", "Mo 1.64 -4.77 -0.03", "Mo -0.06 -1.88 -0.21", "Se 1.56 -2.75 1.53", "Se 1.73 -2.91 -1.75", "Se -4.92 -2.83 1.65", "Se -3.19 -0.01 1.61", "Se -3.32 0.04 -1.71"], "top_of_the_path": ["Re 0.00 -2.09 -3.15", "Mo 3.33 -1.85 -0.06", "Mo 1.57 0.92 -0.12", "Se 3.18 0.01 1.61", "Se 3.33 0.05 -1.70", "Mo -1.56 0.91 -0.12", "Se 0.00 0.09 -1.92", "Se -1.58 2.74 1.62", "Se -1.68 2.86 -1.69", "Mo 0.00 3.77 -0.03", "Se 1.59 2.74 1.62", "Se 1.68 2.86 -1.69", "Mo -1.65 -4.77 -0.07", "Se 0.00 -5.67 1.62", "Se 0.00 -5.76 -1.70", "Mo -3.33 -1.86 -0.06", "Se -1.56 -2.74 1.47", "Se -1.88 -2.95 -1.86", "Mo 1.65 -4.77 -0.07", "Mo -0.01 -1.90 -0.34", "Se 1.55 -2.74 1.47", "Se 1.88 -2.95 -1.86", "Se -4.91 -2.83 1.66", "Se -3.18 0.01 1.61", "Se -3.33 0.05 -1.70"]}, "notes_on_the_results": {"doubts": ["The top is a crossing of two electronic states, and not a smooth saddle. Other functionals would put that crossing elsewhere, so their single points there are probably too low."]}, "run_times": ["relaxation with r²SCAN+rVV10 in our DFT code (3 atoms): 7 s on 8 vCPUs (AMD EPYC).", "starting structures, relaxed by the learned potential PET-MAD-S 1.6 (80 atoms): 46 s on 4 vCPUs (AMD EPYC).", "r²SCAN+rVV10 relaxations in our DFT code, with searches for lower electronic states, 32 runs (80 to 81 atoms): 147 to 2,605 s each on 16 vCPUs (AMD EPYC, AMD EPYC 9755, Intel Xeon).", "a search for resting places and paths, by the learned potential PET-MAD-S 1.6 (81 atoms): 2,715 s on 8 vCPUs (AMD EPYC).", "r²SCAN+rVV10 climbing elastic band in our DFT code, with a search for lower electronic states at its top, 15 runs (81 atoms): 742 to 13,836 s each on 16 vCPUs (AMD EPYC, Intel Xeon).", "single points in our DFT code, with searches for lower electronic states, by r²SCAN+rVV10, rev-vdW-DF2, RPBE, 5 runs (1 to 81 atoms): 41 to 2,371 s each on 16 vCPUs (AMD EPYC, AMD EPYC 9755).", "HSE06+rVV10 single point in our DFT code, started from r²SCAN+rVV10's, with searches for lower electronic states, 4 runs (80 to 81 atoms): 33 to 99 s each on one H100.", "single points in our DFT code, with searches for lower electronic states, by r²SCAN+rVV10 (80 atoms): 381 s on 16 vCPUs (AMD EPYC 9755).", "HSE06+rVV10 single point in our DFT code, started from r²SCAN+rVV10's, with searches for lower electronic states (1 atoms): 19 s on one H200.", "r²SCAN+rVV10 relaxation of the solid metal in our DFT code (2 atoms): 11 s on 8 vCPUs (AMD EPYC)."]}